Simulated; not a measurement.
{"formula": "YbAgGe", "space_group": "P-62m", "property": "relaxed structure and ground state", "method": {"name": "optB88-vdW", "program": "VASP 6.6.1", "in_general": "The crystal is relaxed with density functional theory in VASP, a plane-wave PAW code, using optB88-vdW, a nonlocal van der Waals functional, with spin. DFT starts from a learned potential's guess (PET-MAD or PET-OMat) where that lies near the starting structure, and from the starting structure too where the guess goes far. A few collinear magnetic orders are tried wherever a moment survives, and the relaxation keeps the starting symmetry unless such an order lowers it. All this is at 0 K, for perfectly ordered crystals, without zero-point energy, spin–orbit coupling or a Hubbard U. VASP gives the energies, forces and stresses, and our own optimiser moves the atoms and the cell, with the stress corrected for the finite cutoff."}, "notes": ["Yb's 4f electrons are in the valence. Functionals often place such levels poorly, and we haven't tested optB88-vdW on them."], "values": {"volume_Å3_per_atom": 20.9, "density_g_per_cm3": 9.36, "formation_energy_eV_per_atom": -0.519, "band_gap_eV": 0.0, "magnetic_order": "none"}, "structure": {"cell": {"a": 7.161, "c": 4.236}, "sites": [["Yb", "3f", 0.4199, 0, 0], ["Ag", "3g", 0.7519, 0, 0.5], ["Ge", "1a", 0, 0, 0], ["Ge", "2d", "1/3", "2/3", 0.5]], "relaxed_in": "optB88-vdW", "starting_structure": "a measured one from the Crystallography Open Database", "before_relaxation": {"space_group": "P-62m", "cell": {"a": 7.052, "c": 4.139}, "sites": [["Yb", "3f", 0.4184, 0, 0], ["Ag", "3g", 0.7499, 0, 0.5], ["Ge", "1a", 0, 0, 0], ["Ge", "2d", "1/3", "2/3", 0.5]]}}, "measured": ["Measured at an unlisted temperature: a = 7.052 Å and c = 4.139 Å (Zeitschrift für Kristallographie 212, 58, 1997; COD 8103393). The relaxed volume is 5.5% larger. In the measured cell, the relaxed fractional coordinates put every atom within 0.02 Å of its measured place."], "notes_on_the_results": {"notes": ["Relaxed YbAgGe: space group P-62m, 9 atoms in the primitive cell, 20.90 Å³ per atom, 9.36 g/cm³", "Neighbours: Yb has 5 Ge at 3.01 Å and 6 Ag (2 at 3.18 and 4 at 3.37 Å). Ag has 4 Ge (2 at 2.74 and 2 at 2.76 Å), 2 Ag at 3.08 Å and 6 Yb (2 at 3.18 and 4 at 3.37 Å). Ge1 has 6 Ag at 2.76 Å and 3 Yb at 3.01 Å. Ge2 has 3 Ag at 2.74 Å and 6 Yb at 3.01 Å. The shortest Yb–Yb distance is 3.72 Å.", "Formation energy: −0.519 eV per atom, from fcc Yb (space group Fm-3m), fcc Ag (space group Fm-3m) and Ge (space group Fd-3m).", "Magnetism: no moments. No lower state came from starting with parallel spins.", "Band gap (optB88-vdW): none, so it is a metal. The density of states at the Fermi level, averaged over about 0.1 eV, is 1.14 per eV per atom."]}, "run_times": {"this_calculation": ["VASP, optB88-vdW single point, 4 runs (9 atoms): from 94 s (36 k-points, spin-polarised, light settings) to 5.2 min (360 k-points) on 16 vCPUs (AMD EPYC), summing to 13 min.", "The learned potential PET-OMat, finite-difference Hessian to precondition DFT's relaxation (9 atoms): 13 s on 4 vCPUs (AMD EPYC).", "VASP, optB88-vdW relaxation (9 atoms, 112 k-points, 5 steps): 14 min on 16 vCPUs (Intel Xeon).", "VASP, optB88-vdW single point with band energies (9 atoms, 324 k-points, bands at 88 k-points): 8.8 min on 16 vCPUs (AMD EPYC).", "Together these used 9.6 vCPU-hours."]}}